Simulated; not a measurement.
{"formula": "CaLa2Ag3", "space_group": "P4/mmm", "property": "surface energy and work function", "of": {"face": "(0 0 1)", "termination": "half a plane of Ca, with Ag at 1.86 Å beneath it as cut"}, "method": {"name": "r²SCAN on a slab", "program": "dft", "known_error": "In our r²SCAN tests, work functions were 0.2 eV too low on average and up to 0.7 (37 faces of 16 crystals), and five elements' mean surface energies within 21% of measurement; compounds' are untested."}, "notes": ["The surface stress is rough: in our test on one face of a metal, it went from 0.8 to 1.9 N/m with the mesh and the thickness.", "The cut leaves half of one plane on each side, and a face that ends in a whole plane can have very different values.", "The cut breaks 28.5 Ca–Ag (3.24 Å), 14.2 Ca–Ca (3.75 Å), 7.1 Ag–Ag (3.71 Å) and 7.1 Ca–La (3.76 Å) bonds per nm², for the two new faces together.", "The slab is bare and stoichiometric. A learned potential (PET-OMat) chose its cut and starting positions, from which r²SCAN relaxed it. A reconstruction may have been missed, and no other thickness was tried."], "values": {"surface_energy_J_per_m2": 0.92, "work_function_eV": 2.36, "tensile_surface_stress_averaged_over_directions_N_per_m": -0.1, "outer_atoms_move_out_from_slab_middle_A": {"Ca": -0.35}}, "structure": {"cell": {"a": 3.749, "c": 11.471}, "sites": [["Ca", "1a", 0, 0, 0], ["La", "2g", 0, 0, 0.3279], ["Ag", "1d", 0.5, 0.5, 0.5], ["Ag", "2h", 0.5, 0.5, 0.1619]], "relaxed_in": "r²SCAN", "starting_structure": "a calculated one from the Alexandria database", "slab": {"atoms": 12, "thickness_A": 11.5, "surface_cell": {"a": 5.3, "b": 5.3, "gamma": 90.0}}}, "ground_state": {"method": "r²SCAN", "program": "dft", "energy_above_hull_meV_per_atom": 23, "magnetic_order": "none"}, "notes_on_the_results": {"notes": ["Another cut of this face gives 0.87 J/m², as the mean of its two sides."]}, "run_times": {"this_property": ["The learned potential PET-OMat, first guess at the structure, which DFT may not use (6 atoms): 9 s on 4 vCPUs (AMD EPYC).", "The learned potential PET-OMat, screening and relaxations of candidate slabs, 3 runs (at most 112 atoms): from 22 s (1 face) to 3.7 min (14 faces) on 16 vCPUs (AMD EPYC), summing to 5.2 min.", "r²SCAN relaxation in a fixed cell, 4 runs (cell with vacuum): from 26 s (12 atoms, 49 k-points, 4 steps) to 6.2 min (48 atoms, 20 k-points, 6 steps) on 16 vCPUs (Intel Xeon), summing to 10 min.", "r²SCAN relaxation in a fixed cell (6 atoms, 100 k-points, cell with vacuum, 4 steps): 47 s on 4 vCPUs (AMD EPYC).", "r²SCAN single point, 5 runs: from 29 s (12 atoms, 726 k-points) to 4.3 min (48 atoms, 45 k-points, cell with vacuum) on 16 vCPUs (Intel Xeon), summing to 9.6 min.", "r²SCAN single point, 5 runs: from 42 s (6 atoms, 225 k-points, cell with vacuum) to 86 s (6 atoms, 1,500 k-points) on 4 vCPUs, summing to 5.0 min.", "Together these used 7.1 vCPU-hours.", "These runs were for 5 cuts of its faces together."]}}